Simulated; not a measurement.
{"material": "amorphous Zr₃₅La₁₃Te₅₂ oxide", "family": "optical oxide films and glasses", "design": {"base": "Te", "second": "Zr", "second_percent": 35, "third": "La", "third_percent": 13, "fourth": null, "fourth_percent": 0}, "nominal_atomic_percent": {"La": 4.43, "O": 65.93, "Te": 17.72, "Zr": 11.93}, "method": "One cell of this glass, which learned potentials quenched from the melt and DFT then relaxed. One cell's values scatter about the glass's. Springs kept the hot anions from pairing. So fast a quench leaves more disorder than a real glass has, and the composition may really crystallise or unmix. VASP then calculated the cells in r²SCAN+rVV10 at one k-point, without spin. A cell counts as relaxed if no force is over 0.15 eV/Å. A learned potential proposes how the ions follow a strain or a field, and directions in which it slides are pinned. That can leave one cell's modulus a fifth too high. The moduli are Voigt's averages, an upper bound. Neighbours are counted within 1.32 times the cation's usual distance to its three nearest anions, and their means are over the cations. The mean bond length averages each kind of bond's median. The formation energy is from the elements' crystals and molecules, whose runs had their own cutoff and k-meshes, with no correction. The electrons' responses are plain r²SCAN's. The spectrum is of independent electrons on a finer mesh, with the empty bands raised by HSE06's shift. Tauc's line is fitted where α is 30,000 to 200,000 per cm, and no gap is given where it ends well below the cells' lowest transitions. The index is at 633 nm, from ε∞ in a finite field, with that spectrum's dispersion.", "check_against_measurements": {"summary": "Against measurements on dense films and bulk glasses of oxides and oxynitrides, this method's mean error, and its root-mean-square error in a change, were: density 1% low and 5% (45 cases); Young's modulus 18% low and 21% (29 cases); index 1% high and 3% (34 cases); dielectric constant κ 3% low and 37% (76 cases); Tauc gap 13% low and 23% (31 cases, and 1 with no value). Over amorphous materials of all sorts, they were 1% high and 2% for 50 bond lengths, and 1% high and 13% for 53 coordination numbers. No formation energy or thermal conductivity was compared.", "properties": {"density": {"bar": "met", "least_change_taken_as_resolved": "12%"}, "Young's modulus": {"bar": "missed, with an error in a change of 21% (23% among films), against a bar of 11% and 64% for predicting no change", "least_change_taken_as_resolved": "26%"}, "refractive index": {"bar": "missed, with an error in a change of 4.1% among films, against a bar of 3.5% and 19% for predicting no change", "least_change_taken_as_resolved": "7%"}, "dielectric constant κ": {"bar": "missed, with an error in a change of 37% (45% among films), against a bar of 15% and 90% for predicting no change", "least_change_taken_as_resolved": "57%"}, "Tauc gap": {"bar": "missed, with an error in a change of 23%, against a bar of 9% and 39% for predicting no change", "least_change_taken_as_resolved": "26%"}, "mean bond length": {"bar": "missed, with an error in a change of 2.7% among films, against a bar of 2% and 22% for predicting no change", "least_change_taken_as_resolved": "4%"}, "mean coordination number": {"bar": "missed, with an error in a change of 13% (15% among films), against a bar of 10% and 69% for predicting no change", "least_change_taken_as_resolved": "17%"}}}, "known_limit": "In the comparison with measurements, five of nine films with much La or Zr had a calculated κ of 1.6 to 1.8 times the measured one, though two of LaLuO₃ had a third too little. So a rise in κ that comes from adding either may not be real.", "atoms_in_the_cell": {"La": 6, "O": 67, "Te": 17, "Zr": 12}, "density_g_per_cm3": 5.718, "youngs_modulus_gpa": 70.86, "mean_coordination": 5.429, "mean_bond_length_angstrom": 2.17, "formation_energy_ev_per_atom": -2.443, "static_dielectric_constant": 18.811, "refractive_index": 2.144, "tauc_gap_ev": 4.139, "bulk_modulus_gpa": 45.392, "shear_modulus_gpa": 28.577, "electronic_dielectric_constant": 4.391, "hse06_gap_between_levels_at_gamma_ev": 3.908, "failures": [], "structure_from_the_learned_potential": {"cubic_cell_side_angstrom": 11.479, "positions_angstrom": {"La": [[3.509, 11.137, 0.069], [9.617, 8.161, 2.956], [2.415, 6.612, 5.448], [7.854, 0.199, 0.864], [6.255, 5.83, 3.282], [9.79, 3.589, 10.821]], "O": [[2.719, 7.79, 3.526], [4.116, 9.431, 1.766], [8.496, 9.617, 4.454], [9.216, 0.727, 6.287], [8.549, 5.995, 3.933], [3.204, 2.79, 8.814], [1.82, 1.199, 10.848], [9.33, 7.219, 6.222], [5.294, 1.642, 10.993], [5.744, 4.179, 9.81], [6.104, 9.819, 6.323], [3.901, 8.288, 6.427], [2.62, 1.517, 3.943], [0.412, 0.242, 5.047], [10.723, 7.994, 0.553], [8.266, 10.001, 7.895], [0.415, 3.534, 7.207], [2.894, 6.279, 10.534], [9.966, 1.925, 8.96], [6.724, 0.084, 8.973], [4.252, 1.024, 1.868], [11.107, 6.267, 3.931], [10.41, 9.65, 6.648], [7.05, 0.477, 4.758], [0.586, 3.438, 4.049], [7.09, 1.904, 2.436], [6.76, 5.385, 7.013], [7.361, 2.154, 7.372], [11.287, 9.552, 3.868], [2.39, 5.424, 7.952], [9.369, 0.676, 3.341], [10.163, 5.6, 0.97], [6.837, 9.899, 2.221], [1.301, 8.961, 6.0], [5.126, 8.936, 8.55], [7.876, 5.181, 11.027], [6.282, 10.208, 11.202], [4.8, 6.972, 1.714], [0.021, 8.479, 8.63], [6.217, 7.865, 4.562], [2.96, 4.052, 5.334], [9.99, 1.379, 0.551], [1.288, 9.995, 0.862], [7.718, 7.453, 1.561], [2.65, 11.095, 6.103], [4.064, 8.611, 10.933], [9.776, 10.252, 1.371], [0.333, 3.218, 1.136], [4.49, 4.279, 2.658], [8.898, 8.969, 10.18], [7.755, 2.399, 11.059], [4.629, 10.884, 4.116], [0.927, 3.714, 9.849], [8.65, 4.199, 8.647], [3.688, 3.921, 0.04], [9.26, 6.586, 9.327], [1.849, 5.298, 2.028], [7.329, 7.658, 8.051], [4.889, 6.288, 8.714], [4.795, 5.905, 5.529], [4.032, 0.087, 9.136], [5.217, 0.691, 6.939], [0.269, 6.086, 6.441], [6.348, 3.794, 4.748], [2.492, 9.732, 8.493], [6.778, 7.563, 10.609], [9.825, 3.186, 2.679]], "Te": [[0.516, 5.17, 8.146], [5.4, 4.235, 6.28], [9.861, 5.67, 5.33], [9.191, 2.743, 7.469], [1.481, 1.992, 9.197], [10.987, 1.729, 2.107], [1.692, 2.664, 5.357], [11.068, 9.804, 0.04], [5.323, 1.449, 8.847], [0.739, 9.949, 7.648], [3.554, 7.761, 9.313], [6.18, 3.314, 0.03], [1.624, 10.313, 4.546], [3.036, 7.845, 1.668], [2.947, 3.72, 1.784], [4.536, 1.238, 3.691], [8.091, 1.977, 4.013]], "Zr": [[6.974, 9.402, 9.441], [5.771, 7.63, 6.598], [7.329, 0.059, 6.905], [6.002, 8.523, 0.866], [9.444, 8.31, 8.018], [6.455, 9.843, 4.175], [8.884, 7.06, 11.305], [10.028, 10.801, 5.045], [7.251, 5.767, 9.09], [4.111, 10.364, 7.216], [3.639, 4.718, 9.619], [11.308, 4.831, 2.353]]}}, "structure_relaxed_by_dft": {"cubic_cell_side_angstrom": 11.45, "positions_angstrom": {"La": [[3.503, 11.093, 0.076], [9.675, 8.106, 2.928], [2.349, 6.599, 5.45], [7.868, 0.146, 0.797], [6.283, 5.806, 3.258], [9.788, 3.558, 10.801]], "O": [[2.682, 7.795, 3.521], [4.093, 9.378, 1.764], [8.5, 9.572, 4.373], [9.193, 0.714, 6.229], [8.652, 5.883, 3.867], [3.179, 2.785, 8.853], [1.787, 1.153, 10.825], [9.229, 7.248, 6.121], [5.283, 1.635, 11.0], [5.751, 4.192, 9.844], [6.104, 9.8, 6.296], [3.885, 8.274, 6.387], [2.626, 1.555, 4.009], [0.422, 0.236, 4.993], [10.731, 7.988, 0.494], [8.261, 9.992, 7.862], [0.292, 3.647, 7.202], [2.855, 6.266, 10.507], [9.928, 1.907, 8.915], [6.723, 0.096, 8.959], [4.153, 1.033, 1.905], [11.187, 6.243, 4.018], [10.402, 9.625, 6.611], [7.041, 0.472, 4.722], [0.454, 3.306, 4.067], [7.053, 1.84, 2.397], [6.733, 5.361, 7.012], [7.354, 2.167, 7.355], [11.297, 9.512, 3.839], [2.383, 5.378, 7.96], [9.356, 0.657, 3.298], [10.142, 5.635, 1.042], [6.796, 9.885, 2.188], [1.311, 8.967, 5.975], [5.095, 8.9, 8.506], [7.927, 5.169, 11.002], [6.235, 10.167, 11.153], [4.778, 6.938, 1.724], [0.002, 8.534, 8.644], [6.235, 7.82, 4.542], [2.802, 4.095, 5.286], [10.017, 1.337, 0.483], [1.317, 9.926, 0.831], [7.706, 7.442, 1.556], [2.659, 11.075, 6.051], [4.061, 8.561, 10.89], [9.811, 10.228, 1.353], [0.338, 3.212, 1.139], [4.474, 4.268, 2.684], [8.847, 8.985, 10.177], [7.735, 2.383, 11.034], [4.625, 10.866, 4.107], [0.87, 3.65, 9.859], [8.678, 4.212, 8.608], [3.675, 3.942, 0.092], [9.253, 6.602, 9.285], [1.811, 5.259, 2.09], [7.314, 7.647, 8.019], [4.86, 6.288, 8.692], [4.774, 5.873, 5.512], [4.04, 0.095, 9.122], [5.207, 0.704, 6.937], [0.211, 6.236, 6.587], [6.384, 3.801, 4.743], [2.462, 9.753, 8.469], [6.764, 7.507, 10.565], [9.759, 3.121, 2.571]], "Te": [[0.509, 5.218, 8.211], [5.406, 4.227, 6.252], [9.87, 5.681, 5.364], [9.184, 2.76, 7.436], [1.47, 1.969, 9.194], [10.979, 1.693, 2.051], [1.624, 2.651, 5.377], [11.076, 9.792, 0.002], [5.329, 1.445, 8.829], [0.729, 9.96, 7.622], [3.521, 7.729, 9.283], [6.167, 3.275, 0.068], [1.641, 10.283, 4.511], [3.015, 7.8, 1.677], [2.93, 3.707, 1.822], [4.523, 1.242, 3.702], [8.082, 1.955, 3.949]], "Zr": [[6.951, 9.375, 9.395], [5.745, 7.612, 6.582], [7.329, 0.081, 6.88], [5.98, 8.482, 0.848], [9.423, 8.304, 7.951], [6.452, 9.807, 4.148], [8.892, 7.047, 11.277], [10.008, 10.771, 4.986], [7.246, 5.761, 9.09], [4.091, 10.352, 7.199], [3.644, 4.707, 9.63], [11.229, 4.783, 2.416]]}}, "run_times": ["melt and quench on the learned potential PET-MAD-S 1.6 (with VASP's single points, to correct its pressure), 6 runs (100 to 102 atoms): 8,933 to 12,044 s each on 4 vCPUs (AMD EPYC).", "r²SCAN+rVV10 relaxation in VASP, 6 runs (100 to 102 atoms): 805 to 3,551 s each on 16 vCPUs (AMD EPYC, Intel Xeon).", "r²SCAN response to a field in VASP, 4 runs (100 to 102 atoms): 2,483 to 4,905 s each on 16 vCPUs (AMD EPYC).", "r²SCAN+rVV10 force constants in VASP, 4 runs (100 to 102 atoms): 593 to 1,032 s each on 16 vCPUs (AMD EPYC, Intel Xeon).", "r²SCAN+rVV10 elastic constants in VASP, 6 runs (100 to 102 atoms): 887 to 2,652 s each on 16 vCPUs (AMD EPYC, Intel Xeon).", "HSE06 levels in VASP, 4 runs (100 to 102 atoms): 244 to 577 s each on 16 vCPUs (AMD EPYC, Intel Xeon).", "r²SCAN optical spectrum in VASP, 4 runs (100 to 102 atoms): 713 to 2,028 s each on 16 vCPUs (AMD EPYC, Intel Xeon)."]}